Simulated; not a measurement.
{"formula": "YTiO3", "space_group": "Pnma", "property": "the electronic and static permittivities, Born charges and optical vibrations at Γ", "method": {"name": "the dielectric response, starting from the crystal as relaxed in B3LYP", "program": "our DFT code", "run_in": "B3LYP", "as_run": ["Our DFT code calculated the response to a field and the vibrations at Γ by perturbation theory in B3LYP, for the relaxed crystal, in its magnetic order. The force constants come from a coarser k-mesh than usual, on which soft polar vibrations come out too soft."], "by_quantity": ["birefringence: B3LYP, of the electrons alone, at long wavelengths; in size", "refractive index: B3LYP, of the electrons alone, at long wavelengths"], "in_general": "Perturbation theory gives the electronic permittivity and, except in most magnets, the Born charges. Where it can't take the ground state's functional, another stands in. Harmonic vibrations give the ions' part. Against measurements, r²SCAN's electronic permittivity was typically 5% off (HSE06's 2%), at worst 31% high or 66% low, and the top frequency 3%. Across 120 crystals, r²SCAN's static permittivity was typically 4% off below 20, and 21% above. Our DFT code gives the electrons' response and force constants. A repeat uses VASP. Our own scripts take slopes where runs give only forces or Berry phases, impose symmetry and sum rules, find the modes, and apply Gonze and Lee's formulas."}, "notes": ["Our DFT code calculated the response to a field and the vibrations at Γ by perturbation theory in B3LYP, for the relaxed crystal, in its magnetic order. The force constants come from a coarser k-mesh than usual, on which soft polar vibrations come out too soft."], "structure": {"cell": {"a": 5.726, "b": 7.696, "c": 5.371}, "sites": [["Y", "4c", 0.0736, 0.25, 0.479], ["Ti", "4a", 0, 0, 0], ["O", "4c", 0.455, 0.25, 0.6248], ["O", "8d", 0.1887, 0.559, 0.6932]], "relaxed_in": "B3LYP", "starting_structure": "a measured one from the Crystallography Open Database"}, "values": {"electronic_permittivity": 4.88, "static_permittivity": 21.5, "refractive_index": 2.208, "birefringence": 0.082, "lowest_optical_vibration_at_Γ_in_cm⁻¹": 105, "highest_vibration_at_Γ_without_the_longitudinal_shift_in_cm⁻¹": 651, "highest_vibration_at_Γ_with_the_longitudinal_shift_in_cm⁻¹": 683}, "notes_on_the_results": {"notes": ["Electronic permittivity ε∞, with the ions held: 4.99 along a, 4.64 along b and 5.00 along c, with a mean of 4.88. Well below the gap and above the vibrations, the mean gives a refractive index of 2.208, and the birefringence is 0.082.", "Born charges in e, as means over directions: Y +3.89, Ti +3.71 (principal values +3.21, +3.82 and +4.11), O1 −2.59 (principal values −3.30, −2.78 and −1.68), O2 −2.51 (principal values −3.32, −2.26 and −1.94).", "Static permittivity, with the ions free and the cell held: 18.1 along a, 26.3 along b and 20.0 along c, with a mean of 21.5. Of the 16.6 that the ions add to the mean, 4.06 comes from the vibration at 146 cm⁻¹ (kinetic energy 56% O, 32% Y and 12% Ti), 1.83 from that at 197 cm⁻¹ (43% Y, 34% O and 23% Ti) and 1.59 from that at 348 cm⁻¹ (49% O and 48% Ti). The lowest vibration that adds 0.1 or more is at 130 cm⁻¹ (72% Y and 21% Ti), and adds 0.19. The polar vibrations' mean frequency, weighted by what each adds and taken over inverse squares, is 215 cm⁻¹.", "Optical vibrations at Γ, without the longitudinal shift, run from 105 to 651 cm⁻¹, and number 57. The lowest one's kinetic energy is 74% Y and 17% O, and the highest one's 100% O. With the field that a long polar wave brings, the highest frequency in any direction is 683 cm⁻¹, and that vibration's kinetic energy is 74% O and 21% Ti."]}, "run_times": {"this_calculation": ["Our DFT code, B3LYP DFPT Γ-point phonons with their ground state (20 atoms, 3×3×3 k-mesh, spin-polarised): 41 min on 32 vCPUs (AMD EPYC).", "Our DFT code, B3LYP single point (20 atoms, 36 k-points, spin-polarised): 50 s on 16 vCPUs (AMD EPYC).", "Our DFT code, B3LYP DFPT permittivity and Born charges with their ground state (20 atoms, 36 k-points, spin-polarised): 15 min on 32 vCPUs (AMD EPYC).", "Together these used 30 vCPU-hours."]}}